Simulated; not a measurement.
{"formula": "TlCuBr5", "space_group": "C2/c", "property": "orbital make-up of the electronic states", "method": {"name": "r²SCAN+U+rVV10 (U = 3 eV on Cu), with Löwdin's projections of the states", "program": "our DFT code", "known_error": "In our tests on eleven compounds of Cr to Ni, VASP's U, which acts on other orbitals than our DFT code's, gave the d states 1 to 9 points more of the valence edge, in one made the lowest empty state another band's, and moved the d states' centre up by up to 0.4 eV and the anion's p down by up to 0.6 in the five where those were compared, while another choice of orbitals often changes a share by 10 to 60% of itself."}, "notes": ["Our DFT code projects the states on free atoms' orbitals, made orthogonal by Löwdin's method, and our own script averages over energy, so counts and shares are approximate.", "A shell's centre is the mean energy of the middle 80% of its filled states, over all its element's atoms, and its marks are the means around their 10% and 90% points. Its count includes its share of the bonds, so a formally empty shell has one too.", "Energies are from the valence-band top, and states are counted down to −12 eV, or −17 for Tl 6s, Tl 6p and Br 4p. A shell may have gaps between its marks, so its centre is a mean and needn't be a level. Weight in a distant band can pull a mark far out, and the centre too.", "The U lowers the filled states of the shell that it acts on and raises the empty ones, so these figures depend on its size.", "The shares of the highest filled and the lowest empty state are means over any states that are degenerate with them. Those within 0.3 eV can differ, since a flatter band nearby can outweigh that state.", "The rest of the states lies in shells that aren't named, such as most elements' outer s, or in no orbital, as between the atoms. Most metals' empty p shells aren't projected on, so their neighbours' counts and shares take in part of that weight.", "These states are calculated without spin–orbit coupling, which would split Br 4p and Tl 6p.", "The remaining notes are on the crystal's structure and ground state.", "In our tests on five chlorides and bromides, the gap in r²SCAN with a U was up to 1.5 eV too narrow.", "r²SCAN+U+rVV10 can choose the wrong magnetic order, or give one to a crystal that really has none.", "Where Cu is beyond divalent, the gap and the moments can be false: r²SCAN with a U gave both to LaCuO₃, whose films are paramagnetic metals (Wang et al., arXiv:2504.07369, 2025)."], "caution": "The crystal's structure or ground state is in some doubt; see the notes after the results.", "values": {"filled_shells": {"Tl 6s": {"electrons_per_atom": 1.2, "centre_eV": -5.89, "lower_mark_eV": -11.1, "upper_mark_eV": -3.9}, "Tl 6p": {"electrons_per_atom": 1.4, "centre_eV": null, "lower_mark_eV": null, "upper_mark_eV": -1.3}, "Cu 3d": {"electrons_per_atom": 9.5, "centre_eV": -3.32, "lower_mark_eV": -4.4, "upper_mark_eV": -1.7}, "Br 4p": {"electrons_per_atom": 5.3, "centre_eV": -1.61, "lower_mark_eV": -4.2, "upper_mark_eV": -0.4}}, "shares_within_0.3_eV_of_the_valence_band_top_percent": {"Br 4p": 94, "Cu 3d": 4, "the rest": 1}, "shares_within_0.3_eV_of_the_conduction_band_bottom_percent": {"Br 4p": 59, "Cu 3d": 36, "Tl 6s": 1, "the rest": 4}, "shares_of_the_highest_filled_state_percent": {"Br 4p": 91, "Cu 3d": 7, "the rest": 2}, "shares_of_the_lowest_empty_state_percent": {"Br 4p": 55, "Cu 3d": 39, "Tl 6s": 1, "Tl 6p": 1, "the rest": 5}}, "structure": {"cell": {"a": 11.555, "b": 8.477, "c": 10.197, "beta": 115.92}, "sites": [["Tl", "4e", 0, 0.3512, 0.25], ["Cu", "4a", 0, 0, 0], ["Br", "4e", 0, 0.0231, 0.25], ["Br", "8f", 0.0182, 0.2736, 0.9899], ["Br", "8f", 0.2173, 0.4945, 0.3639]], "relaxed_in": "r²SCAN+U+rVV10 (U = 3 eV on Cu)", "starting_structure": "a calculated one from the Alexandria database"}, "ground_state": {"method": "r²SCAN+U+rVV10", "program": "our DFT code", "energy_above_hull_meV_per_atom": 97, "magnetic_order": "antiferromagnetic"}, "notes_on_the_results": {"notes": ["Part of Tl 6p lies far down, among the s bands, which pull its lower mark down to −14.4 eV, and can pull its centre too, which comes out at −5.91 eV, so neither is given as a value.", "The remaining notes are on the crystal's structure and ground state.", "The crystal's relaxation moved far from the starting structure.", "The crystal's strongest bonds, judged by their lengths, formed chains before its relaxation, and now form a three-dimensional network.", "The electrons with a U may settle in several states, and this is the lowest that a search found in this cell.", "The ground state's band edges weren't searched for again with spin–orbit coupling, so its gap with that may be too wide."]}, "run_times": {"this_property": ["Our DFT code, r²SCAN+U+rVV10 single point with density of states (28 atoms, 48 k-points, 252-point k-mesh for the density of states, spin-polarised): 9.4 min on 16 vCPUs (Intel Xeon)."]}}